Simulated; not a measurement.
{"formula": "Rb2PrSmSe4", "space_group": "P2/m", "property": "relaxed structure and formation energy", "method": {"name": "r²SCAN+rVV10", "program": "our DFT code"}, "notes": ["A learned potential took the relaxation's first steps, and DFT finished it. No distortion of lower symmetry was looked for, except any that an order of spins or orbitals brings, so the crystal may be unstable against one.", "The hull is built from a list of measured and predicted phases of these elements, in the same method. Most of those were relaxed by a learned potential and then loosely by DFT, which in a few left the potential's cell as it was.", "A label such as Rb1 counts that element's sites, in the structure's order.", "The formation energy is relative to bcc Rb, double hcp Pr, rhombohedral Sm and trigonal Se.", "Our list of phases has no other structure of this formula, so none was compared.", "Pr and Sm are calculated as trivalent, with their 4f electrons held in the core, so those moments and levels are left out. Their PAW files are pslibrary's, regenerated with an added f projector that was set by agreement with VASP.", "Holding 4f in the core leaves false steps in formation energy from one lanthanide to the next. The energy above the hull mostly cancels these steps. A frozen 4f shell overstates the lanthanides' contraction. In our r²SCAN tests against measured cells, insulators' volumes were typically 2% too large with Pr or Nd and 1 to 2% too small with Dy to Tm, against 0.5% too large with Y, La or Lu. Sm's empty 4f level may really lie below the conduction band, and narrow the gap.", "The gap in r²SCAN+rVV10 is usually too narrow, unless a real 4f level lies inside it."], "structure": {"cell": {"a": 7.49, "b": 4.323, "c": 8.297, "beta": 107.5}, "sites": [["Rb", "1a", 0, 0, 0], ["Rb", "1e", 0.5, 0.5, 0], ["Pr", "1f", 0, 0.5, 0.5], ["Sm", "1g", 0.5, 0, 0.5], ["Se", "2m", 0.2395, 0, 0.7043], ["Se", "2n", 0.2706, 0.5, 0.2979]], "relaxed_in": "r²SCAN+rVV10", "before_relaxation": {"source": "a calculated one from the Alexandria database", "space_group": "P2/m", "cell": {"a": 7.567, "b": 4.369, "c": 8.411, "beta": 107.44}, "sites": [["Rb", "1a", 0, 0, 0], ["Rb", "1e", 0.5, 0.5, 0], ["Pr", "1f", 0, 0.5, 0.5], ["Sm", "1g", 0.5, 0, 0.5], ["Se", "2m", 0.238, 0, 0.7015], ["Se", "2n", 0.2709, 0.5, 0.3003]]}}, "values": {"formation_energy_eV_per_atom": -2.024, "energy_above_hull_meV_per_atom": 2, "band_gap_eV": 2.16, "gap_is_direct": true, "least_direct_gap_eV": 2.16, "density_g_per_cm3": 5.04, "volume_Å3_per_atom": 32.03, "magnetic_order_without_4f_moments": "none", "dimensions_of_bonding": 3, "is_polar": false, "nearest_neighbours_Å": {"Sm–Se": 2.94, "Pr–Se": 2.99, "Rb–Se": 3.41}, "neighbours": {"Rb1": "6 Se at 3.45 Å [RbSe₆ octahedron, angles 78 to 102°]", "Rb2": "6 Se at 3.41 Å [RbSe₆ octahedron, angles 77 to 103°]", "Pr": "6 Se at 2.99 Å [PrSe₆ octahedron, angles 86 to 94°]", "Sm": "6 Se (2 at 2.94 and 4 at 2.95 Å) [SmSe₆ octahedron, angles 86 to 94°]", "Se1": "1 Sm at 2.94 Å, 2 Pr at 2.99 Å and 3 Rb (2 at 3.41 and 1 at 3.45 Å)", "Se2": "2 Sm at 2.95 Å, 1 Pr at 2.99 Å and 3 Rb (1 at 3.41 and 2 at 3.45 Å)"}, "lowest_mixture_of_other_formulas": [{"formula": "RbPrSe2", "space_group": "R-3m", "share_of_atoms": 0.5, "formation_energy_eV_per_atom": -2.016, "structure_is_from": "the Materials Project"}, {"formula": "RbSmSe2", "space_group": "R-3m", "share_of_atoms": 0.5, "formation_energy_eV_per_atom": -2.035, "structure_is_from": "the Materials Project"}], "energy_above_that_mixture_meV_per_atom": 2}, "notes_on_the_results": {"notes": ["Through its 6 Se, Pr shares edges with 2 Pr and 4 Sm. Through its 6 Se, Sm shares edges with 4 Pr and 2 Sm. That count leaves out Rb.", "No moments survive from a start with parallel spins.", "The band gap is direct, at Γ. The conduction bands are as low at the zone-boundary point k = (0.5, 0.5, −0.5), to within 0.01 eV. Here k is in the reciprocal axes of the conventional cell."], "on_the_method": {"known_error": "On compounds with a large volume per atom in our tests, it missed measured formation enthalpies by 0.06 eV per atom and volumes by 1.7% on average. Its competing phases and elements may have used any of our builds. Put on one zero, their energies agreed within 0.13 meV per atom in nine of ten, but about one magnetic run in fifty ended in another state."}}, "run_times": {"relaxation_and_ground_state": ["The learned potential PET-OMat, first guess at the structure, which DFT may not use (8 atoms): 11 s on 4 vCPUs (AMD EPYC).", "Our DFT code, r²SCAN+rVV10 single point, 2 runs (8 atoms): 18 s (36 k-points, spin-polarised) and 24 s (160 k-points) on 4 vCPUs (Intel Xeon).", "Our DFT code, r²SCAN+rVV10 relaxation (8 atoms, 36 k-points, 5 steps): 41 s on 4 vCPUs (Intel Xeon).", "Our DFT code, r²SCAN+rVV10 single point with band energies (8 atoms, 36 k-points, bands at 100 k-points): 17 s on 16 vCPUs (Intel Xeon).", "Our DFT code, r²SCAN+rVV10 single point with band energies (8 atoms, 36 k-points, bands at 20 k-points): 34 s on 4 vCPUs (Intel Xeon).", "Together these used 13 vCPU-minutes."]}}